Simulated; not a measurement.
{"formula": "CaFe2Al10", "space_group": "Cmcm", "property": "plasma frequency and Fermi velocity", "method": {"name": "r²SCAN", "program": "The DFT code and BoltzTraP2 26.3.1", "known_error": "In our tests on 28 metals, its plasma frequencies missed the measured ones by 13% in the median and were mostly too high, most of all in the magnets Fe and FeSn, at 1.7 and 2.6 times the measured."}, "notes": ["BoltzTraP2 interpolated the bands from 1688 irreducible k-points. The sums over the Fermi surface are at 300 K, without spin–orbit coupling. The plasma frequency is Drude's, unscreened. All electrons are taken to have one mean free path λ, which isn't calculated. Correlations that make electrons heavier are left out.", "These are the figures of the magnetic order that is given, and can change much with that order.", "The remaining notes are on the crystal's structure and ground state.", "r²SCAN can give a metal moments that are too large, or that the real one lacks, and can choose the wrong order."], "caution": "The crystal's structure or ground state is in some doubt; see the notes after the results.", "values": {"plasma_frequency_eV": 2.21, "rms_fermi_velocity_1e5_m_per_s": 4.13, "resistivity_times_mean_free_path_1e-16_ohm_m2": 49.3, "lowest_plasma_frequency_eV": 2.11, "highest_plasma_frequency_eV": 2.3, "resistivity_times_mean_free_path_along_best_axis_1e-16_ohm_m2": 48.4, "resistivity_times_mean_free_path_along_worst_axis_1e-16_ohm_m2": 50.9, "spin_polarisation_of_current_percent": 75}, "structure": {"cell": {"a": 8.9, "b": 10.15, "c": 8.98}, "sites": [["Ca", "4c", 0, 0.1232, 0.25], ["Fe", "8d", 0.25, 0.25, 0], ["Al", "8e", 0.2295, 0, 0], ["Al", "8f", 0, 0.1615, 0.5973], ["Al", "8f", 0, 0.3766, 0.0502], ["Al", "8g", 0.1524, 0.6248, 0.25], ["Al", "8g", 0.2305, 0.3599, 0.25]], "relaxed_in": "r²SCAN", "starting_structure": "a calculated one from the Alexandria database"}, "ground_state": {"method": "r²SCAN", "program": "dft", "energy_above_hull_meV_per_atom": 0, "magnetic_order": "ferromagnetic", "kind_of_order_is_decided_in_this_method": false}, "notes_on_the_results": {"notes": ["The plasma frequency is 2.30 eV along c, 2.20 along a and 2.11 along b, with a root mean square of 2.21.", "The resistivity times λ is 48.4 × 10⁻¹⁶ Ω m² along c, 48.7 along b and 50.9 along a, with a harmonic mean of 49.3.", "The mean plasma frequency is 2.07 eV for the majority spin and 0.77 eV for the minority spin, which add in squares. In these sums the two spins have 0.08 and 0.09 states per eV and atom, with root-mean-square velocities of 5.48 and 2.05 × 10⁵ m/s. With one relaxation time, the current's spin polarisation is 75%, in favour of the majority spin.", "The remaining notes are on the crystal's structure and ground state.", "The magnetic order is undecided, since the lowest states are too close to rank with confidence."]}, "run_times": {"this_property": ["r²SCAN single point with band energies, 13 runs (26 atoms, 256 k-points, spin-polarised): from 40 s (bands at 42 k-points) to 94 s (bands at 320 k-points) on 16 vCPUs (AMD EPYC), summing to 15 min.", "BoltzTraP2, band interpolation and Boltzmann transport, 5 runs (26 atoms): from 3 s (15 bands, 42 irreducible k-points) to 17 s (17 bands, 1,688 irreducible k-points) on 4 vCPUs (Intel Xeon), summing to 35 s.", "Together these used 4.1 vCPU-hours."]}}